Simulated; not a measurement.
{"formula": "K2NaScF6", "space_group": "Fm-3m", "property": "effective masses", "method": {"name": "r²SCAN without spin–orbit coupling or phonons, as the bare bands' conductivity masses, averaged over each edge's carriers at 300 K", "program": "The DFT code and BoltzTraP2 26.3.1"}, "notes": ["The distance to the next band is the least at one k-point, among the states within 0.1 eV of the edge.", "The remaining notes are on the crystal's structure and ground state.", "The gap of a halide in r²SCAN is typically 25 to 35% too narrow, by our tests."], "caution": "Some of these results are doubtful; see the notes after them.", "values": {"electron_mass_mₑ": 18, "electron_density_of_states_mass_mₑ": 26, "effective_density_of_conduction_states_at_300_K_per_cm3": 3.4e+21, "conduction_bottom_at": "Γ", "distance_to_the_next_conduction_band_eV": 0.0, "hole_mass_mₑ": 5.1, "hole_density_of_states_mass_mₑ": 17, "effective_density_of_valence_states_at_300_K_per_cm3": 1.8e+21, "valence_top_at": "Γ", "distance_to_the_next_valence_band_eV": 0.0}, "structure": {"cell": {"a": 8.436}, "sites": [["K", "8c", 0.25, 0.25, 0.25], ["Na", "4a", 0, 0, 0], ["Sc", "4b", 0.5, 0.5, 0.5], ["F", "24e", 0.2622, 0, 0]], "relaxed_in": "r²SCAN", "starting_structure": "a measured one from the Crystallography Open Database"}, "ground_state": {"method": "r²SCAN", "program": "dft", "energy_above_hull_meV_per_atom": 0, "magnetic_order": "none"}, "notes_on_the_results": {"notes": ["Four bands meet at the conduction bottom.", "Three bands meet at the valence top."], "on_the_method": {"known_error": "We have no test on bands as narrow as its electrons' and holes', whose masses depend strongly on the functional, and whose real carriers often hop as small polarons."}}, "run_times": {"this_property": ["r²SCAN single point with band energies, 3 runs (10 atoms, 4×4×4 k-mesh): from 6 s (bands at 20 k-points) to 12 s (bands at 112 k-points) on 4 vCPUs (AMD EPYC), summing to 27 s.", "r²SCAN single point with band energies, 2 runs (10 atoms, 4×4×4 k-mesh, bands at 320 k-points): 9 s each on 16 vCPUs (AMD EPYC).", "BoltzTraP2, band interpolation and Boltzmann transport (10 atoms, 11 bands, 160 irreducible k-points): 10 s on 4 vCPUs (AMD EPYC).", "Together these used 7.3 vCPU-minutes."]}}